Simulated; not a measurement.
{"formula": "W3Mo", "space_group": "R-3m", "property": "optical response and colour of a metal", "method": {"name": "r²SCAN", "program": "dft", "known_error": "In our tests on 21 metals, its reflectance near 633 nm missed the measured one by 4 percentage points in the median, but by 19 to 28 in copper, TiN and AuAl₂, and in an earlier test by 38 in VN."}, "notes": ["The spectrum is that of independent particles, without local fields or spin–orbit coupling. The free electrons' damping isn't calculated, but taken as 0.1 eV. The transitions between bands are smeared by 0.1 eV, and their lifetimes, which would smooth peaks and dips, are left out.", "A reflectance is a flat surface's at normal incidence, and the colour is that of its mirror reflection in daylight. They and ε are means over polarisations. The film is free-standing and has that mean ε, and the sunlight is AM1.5G. The sphere is far smaller than the wavelength, and a value for a range is a mean over photon energy.", "The lowest plasmon is taken as the first energy at which ε₁ rises through zero with an ε₂ under 2, or under 5 if that zero is sharp. The strongest peak of energy loss can lie far higher. Over 8 eV ε₁ often grazes zero, so the plasmon can be many eV wide, and another zero could have counted. Its energy hasn't been tested against measurement."], "structure": {"cell": {"a": 8.95, "c": 2.741}, "sites": [["W", "9d", 0.5, 0, 0.5], ["Mo", "3b", 0, 0, 0.5]], "relaxed_in": "r²SCAN", "starting_structure": "a calculated one from the Alexandria database"}, "values": {"unscreened_plasma_energy_of_free_electrons_eV": 7.62, "polarisation_of_plasmon_and_onset": "none, as they are those of the mean ε", "lowest_plasmon_eV": 10.6, "interband_onset_eV": null, "reflectance_percent": {"450 nm": 53, "550 nm": 57, "633 nm": 56, "650 nm": 55}, "permittivity_at_633_nm": {"ε1": 6.7, "ε2": 28}, "interband_ε2": {"0.5 eV": 16, "0.75 eV": 27, "1 eV": 19, "1.25 eV": 17, "1.5 eV": 19, "2 eV": 27, "3 eV": 22, "5 eV": 24}, "colour_CIELAB": {"L*": 80, "a*": -1, "b*": 3, "C*": 3}, "sunlight_absorbed_by_an_opaque_piece_percent": 37, "daylight_through_a_10_nm_film_percent": 16, "width_of_hyperbolic_range_eV": 0.0, "absorption_of_a_small_sphere_in_water_um2_per_um3": {"400 to 700 nm": 10, "700 to 1350 nm": 5.4}, "mean_interband_ε2_from_800_to_2500_nm": 20}, "ground_state": {"method": "r²SCAN", "program": "dft", "energy_above_hull_meV_per_atom": 3, "magnetic_order": "none"}, "notes_on_the_results": {"notes": ["The free electrons' plasma energy is 7.62 eV (7.6 across c and 7.7 along c). The mean ε₁ first rises through zero at 1.47 eV, but with an ε₂ of 21 that is too damped to count as a plasmon. The lowest zero that is sharp, or has little loss, is the plasmon at 10.60 eV.", "Up to 8 eV, the mean ε₂ of the transitions between bands has local peaks of 27 at 0.8 eV, 28 at 2.1 eV and 26 at 5.4 eV. It is already over 1 at 0.3 eV, the lowest energy that is looked at, so no onset is given. A clear window, in which it stays under 1 just above the plasmon, is looked for only where the plasmon lies under 5 eV.", "The absorption of a small sphere of it in water has no strong, clear peak between 0.5 and 5 eV, but rises to 21 μm² per μm³ by 5 eV. The sphere's plasmon needs ε₁ near −3.5 and a small ε₂."]}, "run_times": {"this_property": ["r²SCAN single point with independent-particle optics (4 atoms, 1,024 k-points, 40 empty bands): 43 min on 4 vCPUs (AMD EPYC)."]}}